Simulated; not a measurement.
{"formula": "C12H10AgN5O3", "space_group": "P-1", "property": "band gap", "method": {"name": "HSE06, without phonons or spin–orbit coupling, but for the values that name the coupling", "program": "dft", "known_error": ""}, "notes": ["HSE06's band edges were sought on its k-mesh, at points where the ground state's bands lie at or near their edges, and where its own levels pointed to a narrower gap. So a place that symmetry doesn't fix is usually taken from those bands, and is only rough.", "Coordinates of k are in the reciprocal axes of the conventional cell."], "caution": "The crystal's structure or ground state is in some doubt; see the notes after the results.", "values": {"band_gap_eV": 3.88, "gap_type": "indirect, but nearly direct", "valence_top_at": "zone-boundary point k = (0.5, −0.5, 0.5)", "conduction_bottom_at": "zone-boundary point k = (0, 0.5, −0.5)", "least_direct_gap_eV": 3.91, "least_direct_gap_at": "near k = (0.23, −0.32, 0.3)", "band_gap_with_spin_orbit_eV": 3.86}, "structure": {"cell": {"a": 8.63, "b": 8.875, "c": 9.258, "alpha": 108.01, "beta": 101.3, "gamma": 108.62}, "sites": [["Ag", "2i", 0.105, 0.2717, 0.5102], ["C", "2i", 0.0983, 0.6785, 0.2409], ["C", "2i", 0.1287, 0.8364, 0.2261], ["C", "2i", 0.1464, 0.2752, 0.1632], ["C", "2i", 0.1694, 0.5669, 0.1661], ["C", "2i", 0.2317, 0.8746, 0.1346], ["C", "2i", 0.2755, 0.6059, 0.0751], ["C", "2i", 0.3052, 0.763, 0.0625], ["C", "2i", 0.3132, 0.293, 0.2694], ["C", "2i", 0.4453, 0.2524, 0.488], ["C", "2i", 0.4577, 0.3162, 0.2195], ["C", "2i", 0.4023, 0.7007, 0.6945], ["C", "2i", 0.4121, 0.7395, 0.5617], ["O", "2i", 0.1612, 0.0145, 0.6072], ["O", "2i", 0.2158, 1.0166, 0.8481], ["O", "2i", 0.3056, 0.2586, 0.8154], ["N", "2i", 0.0072, 0.6034, 0.324], ["N", "2i", 0.0171, 0.455, 0.3041], ["N", "2i", 0.1133, 0.4307, 0.2089], ["N", "2i", 0.2287, 0.0967, 0.7583], ["N", "2i", 0.3098, 0.2683, 0.4051], ["H", "2i", 0.0368, 0.1728, 0.1662], ["H", "2i", 0.0776, 0.9248, 0.287], ["H", "2i", 0.1487, 0.2415, 0.0401], ["H", "2i", 0.2587, 0.9931, 0.1156], ["H", "2i", 0.3305, 0.5193, 1.0187], ["H", "2i", 0.3897, 0.8051, 0.9975], ["H", "2i", 0.2893, 0.6901, 0.732], ["H", "2i", 0.3109, 0.7652, 0.4984], ["H", "2i", 0.4349, 0.2297, 0.595], ["H", "2i", 0.4536, 0.3367, 0.1096]], "relaxed_in": "r²SCAN+rVV10", "starting_structure": "a measured one from the Crystallography Open Database"}, "ground_state": {"method": "r²SCAN+rVV10", "program": "dft", "energy_above_hull_meV_per_atom": 388, "band_gap_eV": 2.68, "magnetic_order": "none"}, "notes_on_the_results": {"notes": ["The gap with spin–orbit coupling is HSE06's, less the 0.02 eV that the coupling takes from the gap in r²SCAN on this structure.", "The remaining notes are on the crystal's structure and ground state.", "The crystal's relaxation moved far from the starting structure.", "Its volume ends 10% smaller than in the measured structure from which it began. The calculation leaves out thermal and zero-point expansion."]}, "run_times": {"this_property": ["HSE06 single point with band energies (62 atoms, 18 k-points, bands at 7 k-points): 42 s on 32 vCPUs (Intel Xeon).", "r²SCAN single point, 2 runs (62 atoms): 23 s (3×3×3 k-mesh) and 55 s (80 k-points) on 16 vCPUs (Intel Xeon).", "r²SCAN single point with band energies, 2 runs (62 atoms, 3×3×3 k-mesh): 50 s (bands at 76 k-points) and 52 s (bands at 81 k-points) on 16 vCPUs (Intel Xeon).", "r²SCAN+SOC single point with band energies (62 atoms, 3×3×3 k-mesh, with a search for the band edges over many further k-points): 45 s on 16 vCPUs (Intel Xeon).", "Together these used 82 vCPU-minutes.", "Of these, the runs added for a study of the band edges with spin–orbit coupling (methods run: r²SCAN, r²SCAN+SOC) used 60 vCPU-minutes.", "A calculation may also rest on runs that weren't added for it."]}}